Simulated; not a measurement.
{"formula": "Pb3SnTe4", "space_group": "Pmn2_1", "property": "surface energy and band edges", "of": {"face": "(0 0 1)", "terminations": ["Te, with Pb3SnTe3 at 0.14 Å beneath it as cut", "Pb3SnTe3, with Te at 0.14 Å beneath it as cut"]}, "method": {"name": "r²SCAN+rVV10 on a slab", "program": "dft"}, "notes": ["The cut breaks 6.2 Pb–Te (3.20 to 3.32 Å) and 1.0 Sn–Te (3.05 Å) bonds per nm², besides 1.0 Sn–Te (3.51 Å) contacts, for the two new faces together.", "The slab's two sides differ, so its energy and stress are their means, and any pair of numbers is in the order of the terminations.", "The slab is bare and stoichiometric. A learned potential (PET-OMat) chose its cut.", "The values leave out spin–orbit coupling.", "The remaining notes are on the crystal's structure and ground state.", "The ground state's two gaps alone don't show whether spin–orbit coupling has inverted the bands.", "Without spin–orbit coupling, the gap in r²SCAN+rVV10 of a compound of Pb, Bi or Po can be far wider than the real one, as it is in PbTe and Bi₂Te₃.", "With spin–orbit coupling a gap in r²SCAN+rVV10 is usually too narrow, unless the bands are inverted, so it needn't be nearer the real one than the gap without."], "caution": "Some of these results are doubtful; see the notes after them.", "structure": {"cell": {"a": 8.939, "b": 10.896, "c": 6.515}, "sites": [["Pb", "2a", 0, 0.1804, 0], ["Pb", "4b", 0.2262, 0.6602, 0.0023], ["Sn", "2a", 0, 0.8448, 0.514], ["Te", "2a", 0, 0.1789, 0.4941], ["Te", "2a", 0, 0.8781, 0.9784], ["Te", "4b", 0.2256, 0.6465, 0.493]], "relaxed_in": "r²SCAN+rVV10", "starting_structure": "a calculated one from the Alexandria database", "slab": {"atoms": 48, "thickness_A": 19.5, "surface_cell": {"a": 8.94, "b": 10.9, "gamma": 90.0}}}, "values": {"mean_surface_energy_J_per_m2": null, "ionisation_energy_eV": null, "electron_affinity_eV": null}, "ground_state": {"method": "r²SCAN+rVV10", "program": "dft", "energy_above_hull_meV_per_atom": 155, "magnetic_order": "none"}, "notes_on_the_results": {"notes": ["As cut, the slab has an electric field inside, from a polar cut or from charge that passes between its sides, and it wasn't relaxed. Another termination of this face needn't have one. Such a field tilts a slab's levels, and makes its energy depend on its thickness. So its figures are unreliable, and none is given as a value.", "The remaining notes are on the crystal's structure and ground state.", "Another structure of this formula, one from the Materials Project in space group P4/mmm, lies 151 meV per atom below the crystal."], "on_the_method": {"known_error": "None applies, since it gives no value."}}, "run_times": {"this_property": ["The learned potential PET-OMat, first guess at the structure, which DFT may not use (16 atoms): 14 s on 4 vCPUs (AMD EPYC).", "The learned potential PET-OMat, screening and relaxations of candidate slabs, 4 runs (at most 128 atoms): from 30 s (1 face) to 3.3 min (14 faces) on 16 vCPUs, summing to 5.7 min.", "r²SCAN+rVV10 relaxation in a fixed cell, 9 runs (cell with vacuum): from 23 s (16 atoms, 12 k-points, 5 steps) to 4.3 min (48 atoms, 12 k-points, 10 steps) on 16 vCPUs (AMD EPYC), summing to 16 min.", "r²SCAN+rVV10 single point, 5 runs (16 atoms): from 24 s (6 k-points, cell with vacuum) to 43 s (50 k-points) on 4 vCPUs (AMD EPYC), summing to 2.9 min.", "r²SCAN+rVV10 single point, 13 runs: from 15 s (16 atoms, 60 k-points) to 82 s (48 atoms, 15 k-points, cell with vacuum) on 16 vCPUs (AMD EPYC), summing to 8.9 min.", "r²SCAN+rVV10 single point with band energies, 4 runs (cell with vacuum): from 50 s (32 atoms, 20 k-points, bands at 16 k-points) to 2.4 min (48 atoms, 15 k-points, bands at 17 k-points) on 16 vCPUs (AMD EPYC), summing to 6.4 min.", "r²SCAN+rVV10 single point with band energies, 2 runs (16 atoms, bands at 1 k-point): 24 s (32 k-points) and 26 s (36 k-points) on 4 vCPUs (AMD EPYC).", "HSE06 single point with band energies (16 atoms, 36 k-points, bands at 7 k-points): 58 s on 32 vCPUs (AMD EPYC).", "HSE06 single point, 2 runs (16 atoms, 6 k-points, cell with vacuum): 38 to 45 s each on 16 vCPUs (AMD EPYC).", "Together these used 11 vCPU-hours.", "These runs were for 7 cuts of its faces together."]}}